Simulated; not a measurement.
{"formula": "C14H15BrO3", "space_group": "P2_1", "property": "Bader charges", "method": {"name": "r²SCAN+rVV10, with Bader's analysis of the density", "program": "our DFT code", "known_error": "In our tests on over 100 crystals, our DFT code's and VASP's mean charges of an element differed by 0.01 e in the median, and by about 0.3 e at most, in perchlorates, where our DFT code's match a calculation with all the electrons."}, "notes": ["Sites are numbered by element in the order of the structure's list, and are given only where an element's atoms differ by 0.05 e or more.", "A Bader charge is not an oxidation state: in a salt it's usually smaller, and in an alloy it also counts how the atoms share the space.", "Our own script averages the atoms' charges, and gives any maximum of the density on a bond between two like atoms of a non-metal or metalloid to those atoms.", "The remaining notes are on the crystal's structure and ground state.", "In a crystal of molecules, the gap in r²SCAN+rVV10 was typically 35 to 45% narrower than by G₀W₀ in our tests."], "structure": {"cell": {"a": 7.708, "b": 10.75, "c": 8.448, "beta": 116.17}, "sites": [["C", "2a", 0.0256, 0, 0.3384], ["C", "2a", 0.0509, 0.7408, 0.3542], ["C", "2a", 0.0944, 0.3008, 0.621], ["C", "2a", 0.1079, 0.4302, 0.6291], ["C", "2a", 0.1708, 0.9405, 0.3128], ["C", "2a", 0.1845, 0.8107, 0.3204], ["C", "2a", 0.2163, 0.3483, 0.101], ["C", "2a", 0.2432, 0.209, 0.1235], ["C", "2a", 0.3371, 0.7518, 0.2861], ["C", "2a", 0.3755, 0.6132, 0.3284], ["C", "2a", 0.4016, 0.4142, 0.2184], ["C", "2a", 0.4032, 0.1661, 0.0754], ["C", "2a", 0.4089, 0.7361, 0.8184], ["C", "2a", 0.4398, 0.8769, 0.833], ["H", "2a", 0.014, 0.1007, 0.3304], ["H", "2a", 0.0599, 0.6401, 0.3592], ["H", "2a", 0.1073, 0.1613, 0.0431], ["H", "2a", 0.2002, 0.2475, 0.5978], ["H", "2a", 0.1666, 0.3775, 0.9644], ["H", "2a", 0.2234, 0.4757, 0.6108], ["H", "2a", 0.2761, 0.9917, 0.2867], ["H", "2a", 0.2836, 0.1866, 0.2619], ["H", "2a", 0.3017, 0.7117, 0.8649], ["H", "2a", 0.3073, 0.9262, 0.7467], ["H", "2a", 0.3512, 0.7083, 0.6801], ["H", "2a", 0.3577, 0.1804, 0.9343], ["H", "2a", 0.4251, 0.0662, 0.1004], ["H", "2a", 0.4426, 0.3933, 0.3569], ["H", "2a", 0.4806, 0.9069, 0.9686], ["O", "2a", 0.371, 0.548, 0.1931], ["O", "2a", 0.417, 0.5745, 0.4753], ["O", "2a", 0.4432, 0.8077, 0.2384], ["Br", "2a", 0.0043, 0.4004, 0.1586]], "relaxed_in": "r²SCAN+rVV10", "starting_structure": "a measured one from the Crystallography Open Database"}, "values": {"mean_charges_e": {"C": 0.21, "H": 0.05, "O": -1.17, "Br": -0.19}, "charges_of_unlike_sites_e": {"C1": -0.04, "C2": -0.05, "C3": -0.02, "C4": -0.04, "C5": -0.03, "C6": -0.04, "C7": -0.01, "C8": 0.03, "C9": 1.04, "C10": 1.66, "C11": 0.42, "C12": 0.02, "C13": 0.02, "C14": 0.02, "H1": 0.06, "H2": 0.07, "H3": 0.03, "H4": 0.07, "H5": 0.08, "H6": 0.1, "H7": 0.11, "H8": 0.01, "H9": 0.02, "H10": 0.02, "H11": 0.02, "H12": 0.01, "H13": 0.02, "H14": 0.08, "H15": 0.04, "O1": -1.14, "O2": -1.21, "O3": -1.15}, "mean_basin_volumes_Å3": {"C": 9.0, "H": 6.5, "O": 16.9, "Br": 35.3}}, "ground_state": {"method": "r²SCAN+rVV10", "program": "our DFT code", "energy_above_hull_meV_per_atom": 184, "magnetic_order": "none"}, "run_times": {"this_property": ["Our DFT code, r²SCAN+rVV10 single point with Bader charges (66 atoms, 72 k-points): 80 s on 16 vCPUs (Intel Xeon)."]}}